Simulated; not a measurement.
{"step": "SiI3OCH3* → CH3O* + SiI3*", "face": "NbSi₂(10-12)", "about": "Part of a network of reactions for the thermal atomic layer deposition of NbSi2 on itself. The slab was cut from the crystal at rev-vdW-DF2's lattice (a = 4.810, c = 6.607 Å), and is 7.6 Å thick, with its lowest 52% of atoms held and Si outermost. In rev-vdW-DF2 it had the lowest surface energy, by only 1 to 3%, of 24 endings of 6 low-index faces that aren't polar, each in its smallest cell, at chemical potentials midway between those of the film's equilibria with its two neighbouring solids. In rev-vdW-DF2's tests of this slab with Cl, CO and an adatom, a finer k-mesh than the energies' moved an energy of adsorption by up to 0.006 eV (0.5%), a wider cell (where the site was the same) by 0.01 eV (1.0%), and more held layers by 0.03 eV (2.5%), where the percentages are of those energies' mean size.", "method": "Plane-wave PAW DFT in our DFT code. rev-vdW-DF2 made the structures and vibrations, from starts that learned potentials proposed, and r²SCAN+rVV10, optB88-vdW and RPBE are single points on those structures. optB88-vdW is close kin to rev-vdW-DF2, so their agreement shows little, and RPBE has no dispersion, so it binds large fragments too weakly. A star marks what is adsorbed. Each fragment is alone in its cell on a clean face, where a film that grows is crowded and rough. Energies are electronic, with no zero-point energy unless they say so. The slab is Nb27Si60, with its lowest 45 atoms held, in a cell of 1.53 nm² by 27.5 Å, with a dipole correction. Its k-mesh is 2×2 shifted for structures and 3×3 shifted for energies, which are extrapolated from a Gaussian smearing of 0.2 eV. Each energy had a search for lower electronic states. rev-vdW-DF2's also tested for a magnet, and the other methods have spin only where it found one. Wavenumbers are with the slab held still, so by the reduced mass the stretch of a bond to one of its atoms is too low, by up to about half where that atom is much the lighter. Reactants and products are each at their lowest found, and apart, from runs that aren't among those timed here. For a metal complex that any cycle doses, a whole silane, H2, O2, O3 and N2O, that is only among the forms in which it lands from the gas. Free molecules and solids were relaxed in rev-vdW-DF2 too, in cells and meshes of their own, and each method has one cutoff for them and the slab. Atoms count as bonded within 1.22 times the sum of their covalent radii plus 0.1 Å, and hollows of different stacking aren't told apart.", "search": "The learned potential PET-MAD began 36 scans and 80 guesses with the bonds half made, and refined the lowest. Another learned potential climbed from 32 copies of the lowest tops. DFT tried 3 of the lowest paths, and a lower one may exist. Moves between sites and conformers are taken to be faster than the step. One calculator jumped between all these structures, which is the likely cause of any warning on its trajectory's energy.", "known_errors": ["Against 15 barriers of small molecules on Ru, Rh, Ir and NiAl, derived from measurements (three are those of functionals that match molecular beams, one of them RPBE), the mean absolute error was 0.41 eV (46% of the mean size) in rev-vdW-DF2, 0.50 (55%) in r²SCAN+rVV10, 0.35 (39%) in optB88-vdW and 0.16 (18%) in RPBE. On average rev-vdW-DF2 put the 7 from the gas 0.56 eV (77%) too low, the 5 splittings on the surface 0.29 eV (31%) too low and the 3 recombinations 0.28 eV (22%) too high. In rev-vdW-DF2, 29 differences between them of over 0.2 eV (0.87 on average) were 58% off, and 86% had the right sign. So rev-vdW-DF2 missed our pass mark (0.2 eV and 25%, with differences under 50% off and 85% right in sign). RPBE met it. Trends between faces are barely tested. No measured case had a halogen, a precursor or a large ligand, or was on Mo or a silicide.", "A random 162 steps were searched again on PET-MAD alone, about three times as hard and from another seed. In rev-vdW-DF2 its top was over 0.1 eV lower (about 14% of a typical barrier) in 24, and that much higher in 11. Only 10 of the lower ones were converged saddles that lead to the products, and those were at most 0.5 eV lower.", "As a test of the program alone, VASP made r²SCAN+rVV10 single points on the same structures for 1099 steps of smaller fragments without spin. Its barriers differed from our DFT code's by a mean 0.004 eV (0.6% of their mean size), and by at most 0.03."], "outcome": "On the lowest proposed path DFT couldn't converge this step's saddle, so the barrier is only an estimate, which may be too high or too low. The top is no stationary point: DFT relaxed it with its reacting coordinates held where PET-MAD's path was highest, and with springs on any other bond within the adsorbate that was about to part. Its distances from the slab were held too, as a first relaxation slid away from that point or was otherwise unsound. ", "reaction_energy_eV": {"rev-vdW-DF2": -1.29, "r²SCAN+rVV10": -1.24, "optB88-vdW": -1.21, "RPBE": -0.89, "range": "0.40 eV, 35% of their mean size (0.08 eV without RPBE)", "signs": "agree"}, "in_rev-vdW-DF2": {"apart": {"SiI3OCH3*": "I to 1 Nb", "CH3O*": "O to 1 Nb and 1 Si", "SiI3*": "I to 1 Nb and 1 Si; Si to 1 Nb"}, "at_the_top": {"bonds_to_the_slab_Å": {"I7–Si(s)": [2.81], "I7–Nb(s)": [2.93], "I8–Nb(s)": [2.94]}, "own_bonds_Å": {"C1–H2": 1.1, "C1–H3": 1.1, "C1–H4": 1.1, "C1–O5": 1.44, "O5–Si6": 1.68, "Si6–I7": 3.0, "Si6–I8": 2.68, "Si6–I9": 2.55}, "bader_charge_e": -0.53, "bader_charges_e": {"C1": 0.46, "H2": 0.02, "H3": 0.04, "H4": 0.02, "O5": -1.36, "Si6": 1.33, "I7": -0.28, "I8": -0.32, "I9": -0.43}, "work_function_eV": {"clean": 4.98, "with_it": 4.92}, "d_band_centre_of_the_bonded_atoms_when_clean_eV": 0.62, "largest_move_of_a_slab_atom_Å": 0.38, "wavenumbers_cm-1": "52i 8i 16 24 37 45 52 55 80 97 105 111 125 152 241 273 354 637 1012 1129 1140 1414 1432 1435 2921 2997 3011", "structure_Å": "C1 0.00 0.00 2.70; H2 -0.43 -0.80 2.09; H3 -0.01 -0.30 3.76; H4 -0.59 0.92 2.57; O5 1.35 0.21 2.26; Si6 2.51 1.20 2.94; I7 2.78 3.87 1.62; I8 4.68 -0.20 2.18; I9 2.35 0.97 5.48; Nb(s) 2.72 2.97 -1.17; Si(s) 3.60 5.56 -0.47; Nb(s) 4.10 0.09 -0.68"}}, "notes": ["SiI3OCH3* is taken as it lands from the gas, with no full bond from its Si to the slab. A form with one may be much lower, and may be the one in which it lands on another face.", "Past the top further bonds part, to give CH3O* + SiI* + 2 I*, so the path doesn't end at the equation's products, and any backward rate follows only from detailed balance.", "In RPBE the reactant lies above the free molecule at this structure, so that method's rates here mean little."], "run_times": ["a search for a fragment's poses with the learned potential PET-MAD (96 atoms): 661 s on 16 vCPUs (AMD EPYC).", "a search for a step's saddles with the learned potential PET-MAD (96 atoms): 3,918 s on 16 vCPUs (AMD EPYC).", "rev-vdW-DF2 search for a saddle and its ends in our DFT code, with the learned potential PET-MAD choosing the steps (96 atoms): 6,544 s on 16 vCPUs (AMD EPYC).", "rev-vdW-DF2 relaxation of a slab in our DFT code (87 atoms): 33 s on 16 vCPUs (AMD EPYC).", "rev-vdW-DF2 single point on a slab in our DFT code, with a search for lower electronic states, 3 runs (87 to 96 atoms): 26 to 646 s each on 16 vCPUs (AMD EPYC, Intel Xeon).", "r²SCAN+rVV10 single point on a slab in our DFT code, with a search for lower electronic states, 2 runs (87 to 96 atoms): 167 to 354 s each on 16 vCPUs (AMD EPYC, Intel Xeon).", "optB88-vdW single point on a slab in our DFT code, with a search for lower electronic states, 2 runs (87 to 96 atoms): 55 to 63 s each on 16 vCPUs (AMD EPYC).", "RPBE single point on a slab in our DFT code, with a search for lower electronic states, 2 runs (87 to 96 atoms): 49 to 55 s each on 16 vCPUs (AMD EPYC).", "searches for saddles and their ends with a learned potential, and not DFT (96 atoms): 28 s on one shared H100.", "rev-vdW-DF2 relaxation of a held top in our DFT code, with the learned potential PET-MAD choosing the steps (96 atoms): 157 s on 16 vCPUs (Intel Xeon).", "rev-vdW-DF2 force constants of an adsorbate by finite differences in our DFT code, 2 runs (96 atoms): 524 to 1,242 s each on 16 vCPUs (AMD EPYC)."]}